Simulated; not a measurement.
{"formula": "Ba2Zn4GaSi3", "space_group": "P-4m2", "property": "Bader charges", "method": {"name": "r²SCAN, with Bader's analysis of the density", "program": "our DFT code", "known_error": "In our tests on over 100 crystals, our DFT code's and VASP's mean charges of an element differed by 0.01 e in the median, and by about 0.3 e at most, in perchlorates, where our DFT code's match a calculation with all the electrons."}, "notes": ["Sites are numbered by element in the order of the structure's list, and are given only where an element's atoms differ by 0.05 e or more.", "A Bader charge is not an oxidation state: in a salt it's usually smaller, and in an alloy it also counts how the atoms share the space.", "Our own script averages the atoms' charges, and gives any maximum of the density on a bond between two like atoms of a non-metal or metalloid to those atoms.", "Electrons between the atoms, as in an electride, count as an atom's unless the density has a maximum there."], "values": {"mean_charges_e": {"Ba": 1.21, "Zn": 0.0, "Ga": -0.2, "Si": -0.74}, "charges_of_unlike_sites_e": {"Zn1": 0.1, "Zn2": 0.1, "Zn3": -0.1, "Si1": -0.58, "Si2": -0.82}, "mean_basin_volumes_Å3": {"Ba": 24.8, "Zn": 16.8, "Ga": 20.5, "Si": 23.5}}, "structure": {"cell": {"a": 4.416, "c": 10.658}, "sites": [["Ba", "2g", 0, 0.5, 0.2448], ["Zn", "1a", 0, 0, 0], ["Zn", "1b", 0.5, 0.5, 0], ["Zn", "2g", 0, 0.5, 0.6319], ["Ga", "1c", 0.5, 0.5, 0.5], ["Si", "1d", 0, 0, 0.5], ["Si", "2g", 0, 0.5, 0.8725]], "relaxed_in": "r²SCAN", "starting_structure": "a calculated one from the Alexandria database"}, "ground_state": {"method": "r²SCAN", "program": "our DFT code", "energy_above_hull_meV_per_atom": 33, "magnetic_order": "none"}, "run_times": {"this_property": ["Our DFT code, r²SCAN single point with Bader charges (10 atoms, 432 k-points): 29 s on 4 vCPUs (AMD EPYC)."]}}